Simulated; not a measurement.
{"formula": "SrGa2B2O7", "space_group": "Cmcm", "property": "shifts of the vibrations at Γ with pressure", "method": {"name": "harmonic modes at Γ, from force constants by perturbation theory in r²SCAN, in cells with 2% less and more volume, with the shape and atoms relaxed", "program": "The DFT code, with our own scripts for the modes and their slopes", "known_error": "In our tests on 14 insulators without moments, half of 62 measured slopes, all under 10 cm⁻¹ per GPa, were met within 0.4, and nine in ten within 1.1."}, "notes": ["A Grüneisen parameter is −d ln ν/d ln V, and a slope is that times the frequency over the bulk modulus, both at zero pressure and 0 K.", "In our tests, two codes' Grüneisen parameters differed by up to 0.15 for lines above 170 cm⁻¹, and mostly by up to 0.4 for those from 90 to 150, and none under 90 was compared. For a line near 90 cm⁻¹ that pressure softens fast, they were −5.9 and −4.4.", "Polar modes are taken at their transverse frequencies.", "The remaining notes are on the crystal's structure and ground state.", "The gap in r²SCAN is typically 20 to 30% too narrow, by our tests."], "structure": {"cell": {"a": 11.71, "b": 8.372, "c": 5.702}, "sites": [["Sr", "4c", 0, 0.1835, 0.25], ["Ga", "8g", 0.2091, 0.9157, 0.25], ["B", "8g", 0.1093, 0.5961, 0.25], ["O", "4c", 0, 0.6624, 0.25], ["O", "8e", 0.1298, 0, 0], ["O", "8g", 0.1303, 0.4353, 0.25], ["O", "8g", 0.1996, 0.6965, 0.25]], "relaxed_in": "r²SCAN", "starting_structure": "a measured one from the Crystallography Open Database"}, "values": {"highest_mode_slope_cm-1_per_GPa": 4.1, "highest_mode_gruneisen_parameter": 0.26, "least_gruneisen_parameter_of_modes_from_50_cm-1": -1.1, "modes": [{"frequency_cm-1": 66, "symmetry": "B1u", "allowed_in": "infrared", "gruneisen_parameter": 6.2, "slope_cm-1_per_GPa": 4.5, "kinetic_energy_and_motion": "O 48%, Sr 41%"}, {"frequency_cm-1": 69, "symmetry": "B2g", "allowed_in": "Raman", "gruneisen_parameter": -1.1, "slope_cm-1_per_GPa": -0.8, "kinetic_energy_and_motion": "Ga 69%, O 30%"}, {"frequency_cm-1": 85, "symmetry": "B3g", "allowed_in": "Raman", "gruneisen_parameter": 5.1, "slope_cm-1_per_GPa": 4.8, "kinetic_energy_and_motion": "Sr 60%, O 32%"}, {"frequency_cm-1": 96, "symmetry": "B1g", "allowed_in": "Raman", "gruneisen_parameter": 1.9, "slope_cm-1_per_GPa": 2.1, "kinetic_energy_and_motion": "Sr 66%, Ga 25%"}, {"frequency_cm-1": 123, "symmetry": "B1g", "allowed_in": "Raman", "gruneisen_parameter": 0.9, "slope_cm-1_per_GPa": 1.3, "kinetic_energy_and_motion": "Ga 52%, O 32%"}, {"frequency_cm-1": 125, "symmetry": "Ag", "allowed_in": "Raman", "gruneisen_parameter": 1.3, "slope_cm-1_per_GPa": 1.9, "kinetic_energy_and_motion": "Sr 62%, Ga 28%"}, {"frequency_cm-1": 128, "symmetry": "B3g", "allowed_in": "Raman", "gruneisen_parameter": 1.4, "slope_cm-1_per_GPa": 2.0, "kinetic_energy_and_motion": "O 51%, Sr 33%"}, {"frequency_cm-1": 130, "symmetry": "B1u", "allowed_in": "infrared", "gruneisen_parameter": 0.8, "slope_cm-1_per_GPa": 1.2, "kinetic_energy_and_motion": "Ga 37%, Sr 31%, O 27%"}, {"frequency_cm-1": 131, "symmetry": "B3u", "allowed_in": "infrared", "gruneisen_parameter": 2.0, "slope_cm-1_per_GPa": 3.0, "kinetic_energy_and_motion": "Sr 62%, Ga 17%, O 15%"}, {"frequency_cm-1": 133, "symmetry": "B2g", "allowed_in": "Raman", "gruneisen_parameter": 0.7, "slope_cm-1_per_GPa": 1.1, "kinetic_energy_and_motion": "O 84%; turns B₂O₅ groups"}, {"frequency_cm-1": 135, "symmetry": "Ag", "allowed_in": "Raman", "gruneisen_parameter": 0.9, "slope_cm-1_per_GPa": 1.3, "kinetic_energy_and_motion": "Ga 54%, O 32%"}, {"frequency_cm-1": 136, "symmetry": "B2u", "allowed_in": "infrared", "gruneisen_parameter": 1.7, "slope_cm-1_per_GPa": 2.6, "kinetic_energy_and_motion": "Sr 50%, Ga 34%"}, {"frequency_cm-1": 157, "symmetry": "Au", "allowed_in": "neither Raman nor infrared", "gruneisen_parameter": -0.6, "slope_cm-1_per_GPa": -1.1, "kinetic_energy_and_motion": "O 92%; turns B₂O₅ groups"}, {"frequency_cm-1": 161, "symmetry": "B1g", "allowed_in": "Raman", "gruneisen_parameter": 1.5, "slope_cm-1_per_GPa": 2.7, "kinetic_energy_and_motion": "Ga 42%, O 28%, Sr 27%"}, {"frequency_cm-1": 168, "symmetry": "B1u", "allowed_in": "infrared", "gruneisen_parameter": -0.2, "slope_cm-1_per_GPa": -0.4, "kinetic_energy_and_motion": "O 89%; bends B₂O₅ groups"}, {"frequency_cm-1": 175, "symmetry": "B3g", "allowed_in": "Raman", "gruneisen_parameter": 0.65, "slope_cm-1_per_GPa": 1.3, "kinetic_energy_and_motion": "O 64%, Ga 30%"}, {"frequency_cm-1": 185, "symmetry": "B2u", "allowed_in": "infrared", "gruneisen_parameter": 0.88, "slope_cm-1_per_GPa": 1.8, "kinetic_energy_and_motion": "Ga 55%, Sr 24%, O 20%"}, {"frequency_cm-1": 186, "symmetry": "B3u", "allowed_in": "infrared", "gruneisen_parameter": 0.26, "slope_cm-1_per_GPa": 0.5, "kinetic_energy_and_motion": "Ga 62%, O 26%"}, {"frequency_cm-1": 206, "symmetry": "Au", "allowed_in": "neither Raman nor infrared", "gruneisen_parameter": 0.62, "slope_cm-1_per_GPa": 1.4, "kinetic_energy_and_motion": "O 64%, Ga 32%"}, {"frequency_cm-1": 212, "symmetry": "B2g", "allowed_in": "Raman", "gruneisen_parameter": 0.4, "slope_cm-1_per_GPa": 0.9, "kinetic_energy_and_motion": "O 92%; bends B₂O₅ groups"}, {"frequency_cm-1": 213, "symmetry": "Ag", "allowed_in": "Raman", "gruneisen_parameter": 1.83, "slope_cm-1_per_GPa": 4.3, "kinetic_energy_and_motion": "Ga 46%, Sr 32%, O 22%"}, {"frequency_cm-1": 220, "symmetry": "B1u", "allowed_in": "infrared", "gruneisen_parameter": -0.06, "slope_cm-1_per_GPa": -0.1, "kinetic_energy_and_motion": "O 98%; turns B₂O₅ groups"}, {"frequency_cm-1": 232, "symmetry": "B3g", "allowed_in": "Raman", "gruneisen_parameter": 0.49, "slope_cm-1_per_GPa": 1.3, "kinetic_energy_and_motion": "O 92%; turns B₂O₅ groups"}, {"frequency_cm-1": 279, "symmetry": "B1u", "allowed_in": "infrared", "gruneisen_parameter": 1.4, "slope_cm-1_per_GPa": 4.4, "kinetic_energy_and_motion": "O 97%"}, {"frequency_cm-1": 280, "symmetry": "Au", "allowed_in": "neither Raman nor infrared", "gruneisen_parameter": -0.02, "slope_cm-1_per_GPa": -0.1, "kinetic_energy_and_motion": "O 48%, Ga 44%"}, {"frequency_cm-1": 283, "symmetry": "B1g", "allowed_in": "Raman", "gruneisen_parameter": 0.48, "slope_cm-1_per_GPa": 1.5, "kinetic_energy_and_motion": "O 54%, Ga 35%"}, {"frequency_cm-1": 313, "symmetry": "B2u", "allowed_in": "infrared", "gruneisen_parameter": 0.66, "slope_cm-1_per_GPa": 2.3, "kinetic_energy_and_motion": "O 57%, Ga 33%"}, {"frequency_cm-1": 317, "symmetry": "B3g", "allowed_in": "Raman", "gruneisen_parameter": 0.27, "slope_cm-1_per_GPa": 1.0, "kinetic_energy_and_motion": "O 51%, Ga 41%"}, {"frequency_cm-1": 318, "symmetry": "B2g", "allowed_in": "Raman", "gruneisen_parameter": 0.89, "slope_cm-1_per_GPa": 3.2, "kinetic_energy_and_motion": "O 93%"}, {"frequency_cm-1": 321, "symmetry": "B3u", "allowed_in": "infrared", "gruneisen_parameter": 0.75, "slope_cm-1_per_GPa": 2.7, "kinetic_energy_and_motion": "O 54%, Ga 30%"}, {"frequency_cm-1": 328, "symmetry": "Ag", "allowed_in": "Raman", "gruneisen_parameter": 0.69, "slope_cm-1_per_GPa": 2.5, "kinetic_energy_and_motion": "O 55%, Ga 35%"}, {"frequency_cm-1": 343, "symmetry": "B2u", "allowed_in": "infrared", "gruneisen_parameter": 1.0, "slope_cm-1_per_GPa": 3.8, "kinetic_energy_and_motion": "O 78%, Ga 21%"}, {"frequency_cm-1": 348, "symmetry": "B1g", "allowed_in": "Raman", "gruneisen_parameter": 1.07, "slope_cm-1_per_GPa": 4.2, "kinetic_energy_and_motion": "O 88%"}, {"frequency_cm-1": 436, "symmetry": "B1g", "allowed_in": "Raman", "gruneisen_parameter": 0.68, "slope_cm-1_per_GPa": 3.3, "kinetic_energy_and_motion": "O 63%, Ga 19%, B 17%; turns B₂O₅ groups"}, {"frequency_cm-1": 448, "symmetry": "B3u", "allowed_in": "infrared", "gruneisen_parameter": 0.72, "slope_cm-1_per_GPa": 3.6, "kinetic_energy_and_motion": "O 64%, Ga 18%, B 17%; turns B₂O₅ groups"}, {"frequency_cm-1": 466, "symmetry": "Ag", "allowed_in": "Raman", "gruneisen_parameter": 1.01, "slope_cm-1_per_GPa": 5.2, "kinetic_energy_and_motion": "O 94%"}, {"frequency_cm-1": 468, "symmetry": "Au", "allowed_in": "neither Raman nor infrared", "gruneisen_parameter": 1.25, "slope_cm-1_per_GPa": 6.5, "kinetic_energy_and_motion": "O 76%, Ga 23%; stretches Ga–O"}, {"frequency_cm-1": 482, "symmetry": "B2u", "allowed_in": "infrared", "gruneisen_parameter": 1.0, "slope_cm-1_per_GPa": 5.4, "kinetic_energy_and_motion": "O 85%; bends B₂O₅ groups"}, {"frequency_cm-1": 489, "symmetry": "B3u", "allowed_in": "infrared", "gruneisen_parameter": 1.15, "slope_cm-1_per_GPa": 6.3, "kinetic_energy_and_motion": "O 78%, Ga 21%; stretches Ga–O"}, {"frequency_cm-1": 497, "symmetry": "Ag", "allowed_in": "Raman", "gruneisen_parameter": 0.55, "slope_cm-1_per_GPa": 3.0, "kinetic_energy_and_motion": "O 77%; bends B₂O₅ groups"}, {"frequency_cm-1": 499, "symmetry": "B2u", "allowed_in": "infrared", "gruneisen_parameter": 0.72, "slope_cm-1_per_GPa": 4.0, "kinetic_energy_and_motion": "O 90%; bends B₂O₅ groups"}, {"frequency_cm-1": 501, "symmetry": "B3g", "allowed_in": "Raman", "gruneisen_parameter": 1.22, "slope_cm-1_per_GPa": 6.8, "kinetic_energy_and_motion": "O 80%, Ga 20%; stretches Ga–O"}, {"frequency_cm-1": 550, "symmetry": "Ag", "allowed_in": "Raman", "gruneisen_parameter": 1.07, "slope_cm-1_per_GPa": 6.6, "kinetic_energy_and_motion": "O 80%, Ga 18%; stretches Ga–O"}, {"frequency_cm-1": 573, "symmetry": "B1g", "allowed_in": "Raman", "gruneisen_parameter": 0.23, "slope_cm-1_per_GPa": 1.5, "kinetic_energy_and_motion": "O 84%; bends B₂O₅ groups"}, {"frequency_cm-1": 584, "symmetry": "B3u", "allowed_in": "infrared", "gruneisen_parameter": 0.29, "slope_cm-1_per_GPa": 1.9, "kinetic_energy_and_motion": "O 83%; bends B₂O₅ groups"}, {"frequency_cm-1": 632, "symmetry": "B2g", "allowed_in": "Raman", "gruneisen_parameter": 0.06, "slope_cm-1_per_GPa": 0.4, "kinetic_energy_and_motion": "B 55%, O 41%; bends B₂O₅ groups"}, {"frequency_cm-1": 636, "symmetry": "B1u", "allowed_in": "infrared", "gruneisen_parameter": 0.57, "slope_cm-1_per_GPa": 4.0, "kinetic_energy_and_motion": "O 71%, B 20%; stretches Ga–O"}, {"frequency_cm-1": 637, "symmetry": "B2g", "allowed_in": "Raman", "gruneisen_parameter": 0.36, "slope_cm-1_per_GPa": 2.5, "kinetic_energy_and_motion": "O 60%, B 33%; stretches Ga–O"}, {"frequency_cm-1": 650, "symmetry": "B1u", "allowed_in": "infrared", "gruneisen_parameter": 0.01, "slope_cm-1_per_GPa": 0.1, "kinetic_energy_and_motion": "B 58%, O 40%; bends B₂O₅ groups"}, {"frequency_cm-1": 677, "symmetry": "Au", "allowed_in": "neither Raman nor infrared", "gruneisen_parameter": -0.2, "slope_cm-1_per_GPa": -1.5, "kinetic_energy_and_motion": "B 80%, O 20%; bends B₂O₅ groups"}, {"frequency_cm-1": 697, "symmetry": "B3g", "allowed_in": "Raman", "gruneisen_parameter": -0.06, "slope_cm-1_per_GPa": -0.5, "kinetic_energy_and_motion": "B 71%, O 29%; bends B₂O₅ groups"}, {"frequency_cm-1": 705, "symmetry": "B2u", "allowed_in": "infrared", "gruneisen_parameter": 0.33, "slope_cm-1_per_GPa": 2.6, "kinetic_energy_and_motion": "O 95%; bends B₂O₅ groups"}, {"frequency_cm-1": 713, "symmetry": "B1g", "allowed_in": "Raman", "gruneisen_parameter": 0.52, "slope_cm-1_per_GPa": 4.1, "kinetic_energy_and_motion": "O 82%; bends B₂O₅ groups"}, {"frequency_cm-1": 721, "symmetry": "Ag", "allowed_in": "Raman", "gruneisen_parameter": 0.38, "slope_cm-1_per_GPa": 3.1, "kinetic_energy_and_motion": "O 95%; bends B₂O₅ groups"}, {"frequency_cm-1": 743, "symmetry": "B3u", "allowed_in": "infrared", "gruneisen_parameter": 0.44, "slope_cm-1_per_GPa": 3.7, "kinetic_energy_and_motion": "O 84%; bends B₂O₅ groups"}, {"frequency_cm-1": 750, "symmetry": "B1g", "allowed_in": "Raman", "gruneisen_parameter": 0.84, "slope_cm-1_per_GPa": 7.0, "kinetic_energy_and_motion": "O 94%; stretches Ga–O"}, {"frequency_cm-1": 759, "symmetry": "B2u", "allowed_in": "infrared", "gruneisen_parameter": 0.89, "slope_cm-1_per_GPa": 7.6, "kinetic_energy_and_motion": "O 95%; stretches Ga–O"}, {"frequency_cm-1": 877, "symmetry": "B2u", "allowed_in": "infrared", "gruneisen_parameter": 0.37, "slope_cm-1_per_GPa": 3.7, "kinetic_energy_and_motion": "O 84%, B 16%; stretches B–O symmetrically"}, {"frequency_cm-1": 881, "symmetry": "Ag", "allowed_in": "Raman", "gruneisen_parameter": 0.39, "slope_cm-1_per_GPa": 3.8, "kinetic_energy_and_motion": "O 85%; stretches B–O symmetrically"}, {"frequency_cm-1": 1025, "symmetry": "B3u", "allowed_in": "infrared", "gruneisen_parameter": 0.17, "slope_cm-1_per_GPa": 2.0, "kinetic_energy_and_motion": "O 93%; stretches B–O"}, {"frequency_cm-1": 1031, "symmetry": "B1g", "allowed_in": "Raman", "gruneisen_parameter": 0.18, "slope_cm-1_per_GPa": 2.0, "kinetic_energy_and_motion": "O 95%; stretches B–O"}, {"frequency_cm-1": 1265, "symmetry": "B1g", "allowed_in": "Raman", "gruneisen_parameter": 0.33, "slope_cm-1_per_GPa": 4.6, "kinetic_energy_and_motion": "B 59%, O 40%; stretches B–O antisymmetrically"}, {"frequency_cm-1": 1287, "symmetry": "B3u", "allowed_in": "infrared", "gruneisen_parameter": 0.32, "slope_cm-1_per_GPa": 4.7, "kinetic_energy_and_motion": "B 60%, O 40%; stretches B–O antisymmetrically"}, {"frequency_cm-1": 1314, "symmetry": "Ag", "allowed_in": "Raman", "gruneisen_parameter": 0.37, "slope_cm-1_per_GPa": 5.4, "kinetic_energy_and_motion": "B 77%, O 22%; stretches B–O"}, {"frequency_cm-1": 1343, "symmetry": "B2u", "allowed_in": "infrared", "gruneisen_parameter": 0.33, "slope_cm-1_per_GPa": 5.0, "kinetic_energy_and_motion": "B 75%, O 25%; stretches B–O antisymmetrically"}, {"frequency_cm-1": 1353, "symmetry": "B2u", "allowed_in": "infrared", "gruneisen_parameter": 0.35, "slope_cm-1_per_GPa": 5.4, "kinetic_energy_and_motion": "B 73%, O 27%; stretches B–O symmetrically"}, {"frequency_cm-1": 1362, "symmetry": "B3u", "allowed_in": "infrared", "gruneisen_parameter": 0.21, "slope_cm-1_per_GPa": 3.2, "kinetic_energy_and_motion": "B 68%, O 32%; stretches B–O antisymmetrically"}, {"frequency_cm-1": 1386, "symmetry": "Ag", "allowed_in": "Raman", "gruneisen_parameter": 0.3, "slope_cm-1_per_GPa": 4.6, "kinetic_energy_and_motion": "B 71%, O 28%; stretches B–O"}, {"frequency_cm-1": 1397, "symmetry": "B1g", "allowed_in": "Raman", "gruneisen_parameter": 0.26, "slope_cm-1_per_GPa": 4.1, "kinetic_energy_and_motion": "B 68%, O 32%; stretches B–O antisymmetrically"}], "bulk_modulus_GPa": 89, "percent_change_of_axes_for_1_percent_of_volume": {"a": 0.28, "b": 0.21, "c": 0.51}}, "ground_state": {"method": "r²SCAN", "program": "dft", "energy_above_hull_meV_per_atom": 5, "magnetic_order": "none"}, "notes_on_the_results": {"notes": ["A separate calculation of its harmonic spectrum, by frozen waves, found no imaginary mode at its own wavevectors."]}, "run_times": {"this_property": ["r²SCAN relaxation in a fixed cell, 6 runs (24 atoms, 160 k-points): from 16 s (2 steps) to 27 s (6 steps) on 16 vCPUs (AMD EPYC), summing to 2.2 min.", "r²SCAN DFPT Γ-point phonons with their ground state, 3 runs (24 atoms, 36 k-points): 30 to 38 s each on 16 vCPUs (AMD EPYC), summing to 1.7 min.", "Together these used 62 vCPU-minutes."]}}